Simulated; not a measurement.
{"title": "A matched pair for the selective deposition of HfO₂: HfCpCl₃, with BuSH as the inhibitor, on W(110) and on Si₃N₄", "precursor": "HfCpCl₃ [trichloro(cyclopentadienyl)hafnium]", "inhibitor": "BuSH [butanethiol]", "co-reactant": "H₂O [water]", "series": ["Selective deposition: each precursor, after BuSH [butanethiol], on two surfaces. The first is bare W(110), and the second is amorphous Si₃N₄ with 4.3 NH₂ and 4.3 NH per nm²", "Selective deposition: HfCpCl₃ [trichloro(cyclopentadienyl)hafnium], after each inhibitor, on two surfaces. The first is bare W(110), and the second is amorphous Si₃N₄ with 4.3 NH₂ and 4.3 NH per nm²"], "method": "Plane-wave PAW DFT, on periodic slabs. Learned potentials quenched any glass and proposed the poses and paths, and r²SCAN+rVV10 refined the lowest, so it gives the structures, bond lengths and charges. The other functionals' energies are single points on those structures, with hybrids only where the slab has a gap. A lower pose or path may exist, and only a few sorts of first reaction were searched. On a layer those were up to three sorts at what is left of the surface, and one attack on the inhibitor.", "known_errors": "Such calculations failed our test of whether they predict a measured selectivity. A kinetic rule, which we fixed beforehand, turned their energies into a call of growth on one surface, on the other, or with no selectivity. It was right for 22 of 50 published cases (44%), where always saying “no selectivity” is right for 25. Of the 25 selective cases it got 6 and had 3 backwards, and it called 9 of the other 25 selective. Where all the functionals agreed it was right for 19 of 38. On 24 further cases it got 11, as does that same guess. This tests the slabs, the energies and that rule together, and says nothing of any one energy's accuracy. The simpler comparisons of rates that are given here weren't tested themselves, and neither they nor the methods' agreement should be read as a forecast of whether or where a film grows. Each surface is one small, ideal patch, which is taken to stay as it is. A rate is that of the most reactive site that was found, however scarce, so a face with few such sites can seem as reactive as one with many. Steps, grain boundaries, dirt, later reactions, the precursor's decomposition in the gas and the growth of nuclei are left out, so a ratio of first steps' rates isn't a film's selectivity. This method's transition states missed our check against measurements: r²SCAN+rVV10 put 18 of 19, mostly of small molecules on silicon and metals, lower against the gas than experiments do, and was off by 0.38 eV on average (76% of their mean size, or 3.7 decades in a rate at 250 °C), and rev-vdW-DF2 by 0.30 eV (59%). A second check judged r²SCAN+rVV10's mean errors by pass marks that we fixed beforehand. Its measurements are mostly of small molecules, and its desorptions mostly of weakly bound ones, near 200 K. The 55 free-energy barriers to desorption from metals were 22% off, mostly too high, which passes, but is no better than guessing one value for all (rev-vdW-DF2 was 30% off, mostly too low, and misses). Without Au and Ag r²SCAN+rVV10's error is 32%, which would miss. The 31 on bare oxides and graphite were 18% off, which passes (rev-vdW-DF2 was 29% off, and misses). The 20 prefactors of desorption were 1.5 decades off, mostly too high, which only just passes, but is no better than guessing one value for all. The 16 free-energy barriers to a first reaction on metals were 26% off, mostly too low, which misses (rev-vdW-DF2 was 26% off, mostly too low, and misses). The 14 free-energy barriers to a layer's decomposition on metals were 51% off, mostly too high, which misses, and is no better than guessing one value for all (rev-vdW-DF2 was 50% off, and misses). The worst was four times too high, in a perfect layer that left its fragments no free site, and 3 more layers gave no value. The 10 chances that a precursor reacts at a collision were 4.2 decades off, too high in 8, which misses, and is no better than guessing one value for all (rev-vdW-DF2 was 4.0 decades off, too high in 8, and misses). About half of those references are our estimates from the dose that saturates a face, whereas the calculation is for its best site. The 12 chances that H₂ or CH₄ reacts at a collision with a metal were 1.6 decades off, too high in 12, which passes (rev-vdW-DF2 was 1.0 decades off, too high in 10, and passes). The 43 full layers' densities were 27% off, which misses. On metals the outcome was right for 42 of 43 molecules that react on heating, and 18 of 27 that leave whole, which misses. Another 5 of its slowest cases hadn't ended. No rate was checked for a precursor of Mo, Ru or Hf, on a native oxide, or for any precursor on a layer. The Si₃N₄ slab isn't in its lowest form. The values here count from the slab as it was prepared, unless they say otherwise.", "definitions": "Energies are electronic ones, in eV, with no zero-point term. A binding energy, a top and a reaction energy count from the surface and the molecule apart, and are negative where they lie lower. A reaction's top is its highest saddle, or what stands in for one, and its products may lie higher still. Its barrier is that top above the whole molecule's bound state, as it's given. No barrier was searched between that state and the gas or a path's start, so the desorption barrier is taken as the binding's size. A reaction's values are those of the site where its path was followed, and its product may lie lower at another. A table of the fastest reaction's rates takes each method's own fastest at each temperature. But on a layer each reaction's way in from the gas was followed too, and gives the top where it's the harder step. A layer's loss counts from the intact layer, with any co-reactant apart. It's that of one of the better-held molecules, so a weaker one may go sooner, and the last ones later. A method that has no value for it is given r²SCAN+rVV10's in the fates. Those and the uptakes are a freshly dosed layer's, before any co-reactant. A star marks what is bound to the surface, and ·H a molecule or ligand that has taken up a hydrogen.", "rates": {"about": "Rates are by transition-state theory, from each named method's energies on r²SCAN+rVV10's structures, with a value for each temperature. The spread is the range of the methods' logarithms. rev-vdW-DF2 and optB88-vdW are close kin, so their agreement shows little. Gases are ideal, with their translation, rigid rotation, symmetry number and spin. Calculated vibrations are r²SCAN+rVV10's harmonic ones, of the whole molecule and of the surface's light atoms that it engages. A small imaginary one counts as real, and any under 50 cm⁻¹ is raised to that. Estimated vibrations come from a rule of ours, which turns a gas's rigid motions into soft vibrations and is fitted to calculated ones, so their prefactors are only typical ones. On 919 calculated states, most of them outside that fit, it misses the free energy's thermal part by 12% on average (about 13-fold in a rate at 280 °C), and by far more with bulky ligands, so it's shifted to match a like calculated state where there is one. For a bulky precursor that is bonded or reacting on an insulator's layer, that shift instead comes from fits of ours to how tightly its structure is held, made on about 4,000 calculated states. With each face left out in turn, they miss those states' thermal part by 5% on average (about threefold in a rate at 250 °C). They're less sure in the most crowded states, and at a top that is no saddle. On a conductor's layer the same fits are used, and are less sure, since they were made on insulators. They're corrected there by half of their mean miss on the clean face, for that precursor or else for others. Every site is taken to cover 0.2 nm², to match the calculated one, to ignore its neighbours and to trap each molecule that strikes it while it's empty. Desorption follows from that by detailed balance. “At once” marks a constant over kT/h, about 10¹³ s⁻¹, where this theory fails and no spread is given. A reaction's rate is how fast an unreacted site is converted for good, if that were its only reaction. A product can fall back until its by-product leaves, or until a further step uses it up, which is assumed to take a second. Only the time that a site spends unreacted is counted, so a rate can exceed that step's. A reaction with no barrier, whose product lies below the bound molecule, is taken straight from the gas, with no wait as that molecule, so its rate is an upper limit. A layer's group that leaves as a molecule counts as lost only once it's in the gas. An H atom that splits off an arriving molecule on a metal is assumed not to return. The rate includes the wait for a molecule, so it can't exceed the collisions, and methods that all reach that limit may still differ on the barrier. Tunnelling, other conformers and a weakly bound molecule's free gliding are left out, so the spread isn't the whole error. These are single steps on an ideal face, and not rates of growth.", "celsius": [150, 250, 350], "pressures_Pa": {"precursor": 10, "inhibitor": 100, "co-reactant": 100}}, "surfaces": {"W(110)": {"is": "bare W(110)", "work_function_eV": {"r²SCAN+rVV10": 4.99}}, "Si₃N₄": {"is": "amorphous Si₃N₄ with 4.3 NH₂ and 4.3 NH per nm²", "note": "This is one patch of 1.2 nm² of one glass, whose sites differ from each other and from other patches'. Its top has tetrahedra that share an edge, which may be unusually reactive.", "slab's_band_edges_from_the_vacuum_eV": {"r²SCAN+rVV10": {"highest_filled": -4.53, "lowest_empty": -0.76}, "HSE06-D3(BJ)": {"highest_filled": -5.15, "lowest_empty": -0.75}}}}, "precursor_on_the_clean_surfaces": {"W(110)": {"cell": "1.13 nm², 64 atoms before the gas, 3×3 k-points and 510 eV", "doubts": ["Some of these results are doubtful; see the notes after them."], "whole_molecule": {"held_by": "4 bonds between its Hf and the face's W and 5 bonds between its Cl and the face's W", "shortest_distances_Å": {"its Hf to the face's W": 2.88, "its Cl to the face's W": 2.55}, "its_most_stretched_bond": "Hf–Cl, by 20%", "bader_charge_of_the_bound_molecule_e": -0.69, "binding_energy_eV": {"r²SCAN+rVV10": -3.29, "rev-vdW-DF2": -2.86, "optB88-vdW": -2.74, "spread": "0.55 eV (17%)"}, "vibrations": "calculated", "desorption": {"log10_prefactor_per_second_at_250_C": 18.3, "log10_rate_constant_per_second": {"r²SCAN+rVV10": [-19.9, -12.6, -7.7], "rev-vdW-DF2": [-14.8, -8.5, -4.2], "optB88-vdW": [-13.3, -7.2, -3.1], "spread": [6.6, 5.4, 4.6]}}}, "fastest_reaction_by_r²SCAN+rVV10_at_250_C": {"equation": "HfCpCl₃ → Hf(C₅H₅)Cl₂* + Cl*", "doubts": ["Some of these results are doubtful; see the notes after them."], "sort": "scission of its Hf–Cl bond", "bader_charge_of_the_gas's_atoms_at_its_end_e": -0.71, "reaction_energy_eV": {"r²SCAN+rVV10": -3.4, "rev-vdW-DF2": -2.95, "optB88-vdW": -2.82, "spread": "0.58 eV (17%)"}, "vibrations": "calculated", "notes_on_the_results": {"doubts": ["No barrier was found on the path to its product, so its rate is an upper limit."]}}, "other_reactions": [{"equation": "HfCpCl₃ → C₅H₄Cl₃Hf* + H*, by C–H scission", "doubts": ["Some of these results are doubtful; see the notes after them."], "r²SCAN+rVV10": {"reaction_energy_eV": -4.07}, "notes_on_the_results": {"doubts": ["Another proposed path, which might be lower, came to nothing in DFT."]}}], "notes_on_the_results": {"doubts": ["The bound molecule has a bond far longer than in the gas (Hf–Cl, by 20%), so it's only loosely called whole."]}}, "Si₃N₄": {"cell": "1.16 nm², 105 atoms before the gas, 1×1 k-points and 510 eV", "whole_molecule": {"held_by": "2 bonds between its Hf and the face's N and 4 hydrogen bonds between its Cl and the face's H", "shortest_distances_Å": {"its Hf to the face's N": 2.36, "its Cl to the face's H": 2.18}, "its_most_stretched_bond": "Hf–Cl, by 10%", "bader_charge_of_the_bound_molecule_e": -0.14, "binding_energy_eV": {"r²SCAN+rVV10": -1.48, "rev-vdW-DF2": -1.28, "optB88-vdW": -1.49, "HSE06-D3(BJ)": -1.71, "ωB97M-V": -1.64, "spread": "0.43 eV (29%)"}, "vibrations": "calculated", "desorption": {"log10_prefactor_per_second_at_250_C": 19.7, "log10_rate_constant_per_second": {"r²SCAN+rVV10": [3.7, 6.7, 8.8], "rev-vdW-DF2": [6.0, 8.6, 10.4], "optB88-vdW": [3.6, 6.7, 8.8], "HSE06-D3(BJ)": [1.0, 4.6, 7.0], "ωB97M-V": [1.7, 5.2, 7.5], "spread": [5.0, 4.0, 3.4]}}}, "fastest_reaction_by_r²SCAN+rVV10_at_250_C": {"equation": "N–H* + HfCpCl₃ → N–Hf(C₅H₅)Cl₂* + HCl", "sort": "exchange of its Cl with the face's N–H", "lengths_at_its_top_Å": {"N–H, parting": 1.41, "Hf–Cl, parting": 4.54, "Hf–N, forming": 2.16}, "reaction_energy_with_the_by_product_in_the_gas_eV": {"r²SCAN+rVV10": -0.22, "rev-vdW-DF2": -0.13, "optB88-vdW": -0.29, "HSE06-D3(BJ)": -0.48, "ωB97M-V": -0.42, "spread": "0.35 eV (159%)"}, "desorption_barrier_of_the_by_product_eV": {"r²SCAN+rVV10": 0.69, "rev-vdW-DF2": 0.6, "optB88-vdW": 0.63, "HSE06-D3(BJ)": 0.7, "ωB97M-V": 0.63, "spread": "0.10 eV (14%)"}, "vibrations": "calculated", "log10_prefactor_per_second_at_250_C": 12.1, "notes_on_the_results": {"doubts": ["At its path's end the HCl has given its proton to another atom, so its desorption energy includes its forming again."]}}, "other_reactions": [{"equation": "N–H* + HfCpCl₃ → N–HfCl₃* + CpH", "r²SCAN+rVV10": {"reaction_energy_with_the_by_product_in_the_gas_eV": -0.25, "the_same_with_the_product_settled_to_a_lower_form_which_the_rates_do_not_use_eV": -0.7}}]}}, "inhibitor_on_the_clean_surfaces": {"W(110)": {"cell": "1.13 nm², 64 atoms before the gas, 3×3 k-points and 510 eV", "whole_molecule": {"held_by": "2 bonds between its S and the face's W", "shortest_distances_Å": {"its S to the face's W": 2.42}, "bader_charge_of_the_bound_molecule_e": -0.22, "binding_energy_eV": {"r²SCAN+rVV10": -2.16, "rev-vdW-DF2": -1.87, "optB88-vdW": -1.83, "spread": "0.33 eV (15%)"}, "vibrations": "calculated", "desorption": {"log10_prefactor_per_second_at_250_C": 18.3, "log10_rate_constant_per_second": {"r²SCAN+rVV10": [-6.5, -1.8, 1.4], "rev-vdW-DF2": [-3.0, 1.1, 3.8], "optB88-vdW": [-2.5, 1.5, 4.2], "spread": [4.0, 3.3, 2.8]}}}, "fastest_reaction_by_r²SCAN+rVV10_at_250_C": {"equation": "BuSH → SBu* + H*, by S–H scission", "doubts": ["Some of these results are doubtful; see the notes after them."], "sort": "scission of its S–H bond", "bader_charge_of_the_gas's_atoms_at_its_end_e": -1.09, "vibrations": "calculated", "notes_on_the_results": {"doubts": ["No barrier was found on the path to its product, so its rate is an upper limit."]}}, "other_reactions": [{"equation": "BuSH → C₄H₉* + S* + H*, in which further bonds part too", "doubts": ["Some of these results are doubtful; see the notes after them."], "notes_on_the_results": {"doubts": ["Bonds other than its own changed too, and the energies include that.", "A path with a saddle 0.62 eV lower was passed over, for its poorer product or its other stages.", "Its reaction energy is that of a lower form of the product, to which no way was calculated."]}}]}, "Si₃N₄": {"cell": "1.16 nm², 105 atoms before the gas, 1×1 k-points and 510 eV", "whole_molecule": {"held_by": "1 hydrogen bond between its H and the face's N and 1 hydrogen bond between its S and the face's H", "shortest_distances_Å": {"its H to the face's N": 2.03, "its S to the face's H": 2.5}, "bader_charge_of_the_bound_molecule_e": -0.04, "binding_energy_eV": {"r²SCAN+rVV10": -0.77, "rev-vdW-DF2": -0.71, "optB88-vdW": -0.87, "HSE06-D3(BJ)": -0.88, "ωB97M-V": -0.77, "spread": "0.17 eV (22%)"}, "vibrations": "calculated", "desorption": {"log10_prefactor_per_second_at_250_C": 17.4, "log10_rate_constant_per_second": {"r²SCAN+rVV10": [9.4, 10.9, 11.9], "rev-vdW-DF2": [10.1, 11.5, 12.4], "optB88-vdW": [8.2, 9.9, 11.1], "HSE06-D3(BJ)": [8.0, 9.8, 11.0], "ωB97M-V": [9.4, 10.9, 11.9], "spread": [2.1, 1.7, 1.4]}}}, "fastest_reaction_by_r²SCAN+rVV10_at_250_C": {"equation": "NH₂* + BuSH → SBu* + NH₃", "sort": "condensation of its S–H with the face's N–H group", "lengths_at_its_top_Å": {"S–H, parting": 2.42, "H–N, forming": 1.02, "Si–S, forming": 2.84}, "reaction_energy_with_the_by_product_in_the_gas_eV": {"r²SCAN+rVV10": -0.19, "rev-vdW-DF2": -0.22, "optB88-vdW": -0.29, "HSE06-D3(BJ)": -0.34, "ωB97M-V": -0.2, "spread": "0.15 eV (79%)"}, "the_same_with_the_product_settled_to_a_lower_form_which_the_rates_do_not_use_eV": {"r²SCAN+rVV10": -0.32, "rev-vdW-DF2": -0.33, "optB88-vdW": -0.42, "HSE06-D3(BJ)": -0.46, "ωB97M-V": -0.36, "spread": "0.14 eV (44%)"}, "desorption_barrier_of_the_by_product_eV": {"r²SCAN+rVV10": 0.54, "rev-vdW-DF2": 0.51, "optB88-vdW": 0.57, "HSE06-D3(BJ)": 0.56, "ωB97M-V": 0.55, "spread": "0.06 eV (11%)"}, "vibrations": "calculated", "log10_prefactor_per_second_at_250_C": 11.6}, "other_reactions": [{"equation": "BuSH → SBu* + H*, by S–H scission, opening one of the face's Si–N bonds", "notes_on_the_results": {"doubts": ["At 250 °C its product mostly falls back."]}}]}}, "inhibitor_layers": {"W(110)": {"form": "a layer of C₄H₉S from BuSH, held by S–W bonds (BuSH → C₄H₉S* + ½ H₂)", "molecules_in_the_cell": 9, "molecules_per_nm2": 6.1, "height_Å": 8.1, "bonds_to_the_face": {"S–W": {"for_each_molecule": 2.9, "mean_Å": 2.48}}, "share_of_the_face_hidden_from_above": 0.99, "widest_opening_from_above_Å": 0.4, "widest_opening_with_one_missing_Å": 3.0, "energy_of_adding_the_first_eV": {"r²SCAN+rVV10": -2.84, "rev-vdW-DF2": -2.58, "optB88-vdW": -2.56, "spread": "0.28 eV (10%)"}, "loss_by_heat": {"equation": "C₄H₉S* → C₄H₉* + S*", "doubts": ["Some of these results are doubtful; see the notes after them."], "vibrations": "calculated and estimated", "notes_on_the_results": {"doubts": ["By r²SCAN+rVV10 at 250 °C its product mostly falls back, so its rate of crossing is an upper limit on its decomposing by this path.", "In C₄H₉S* → C₄H₉* + S* nothing was followed to the gas. Its products were reached by no joined path, and may still lie far above their lowest places. So the molecule may decompose nearly as fast as it crosses that top.", "Its reaction energy is that of a lower form of the product, to which no way was calculated.", "The layer is crowded, in that its weakest molecule gains 0.6 eV less than a lone one in r²SCAN+rVV10. Any one molecule's loss can relieve that, so a fast loss may only thin the layer."]}}, "loss_by_H₂O": {"equation": "C₄H₉S* + H₂O → BuSH + OH*", "doubts": ["Some of these results are doubtful; see the notes after them."], "note": "In r²SCAN+rVV10 its top is crossed far faster than this, and the rate is set by the escape of what leaves.", "vibrations": "calculated", "notes_on_the_results": {"doubts": ["This is of H₂O's binding. The face has rearranged under the bound molecule, in that 1 of its W–S bonds parted. The binding includes that, and no barrier to it was searched for.", "The layer is crowded, in that its weakest molecule gains 0.6 eV less than a lone one in r²SCAN+rVV10. Any one molecule's loss can relieve that, so a fast loss may only thin the layer."]}}}, "Si₃N₄": {"height_Å": 4.0, "bonds_to_the_face": {"S–Si": {"for_each_molecule": 1.0, "mean_Å": 2.16}}, "share_of_the_face_hidden_from_above": 0.75, "widest_opening_with_one_missing_Å": 5.9, "face's_protons_left_in_the_cell": {"N–H": 9}, "energy_of_adding_the_first_eV": {"r²SCAN+rVV10": -0.42, "rev-vdW-DF2": -0.42, "optB88-vdW": -0.54, "HSE06-D3(BJ)": -0.61, "ωB97M-V": -0.45, "spread": "0.19 eV (45%)"}, "notes_on_the_results": {"doubts": ["By r²SCAN+rVV10 this form wouldn't be taken up in 100 s at 100 Pa and then stay for a second, between 100 and 300 °C, so the layer may not form."]}}}, "precursor_on_a_full_layer": {"W(110)": {"note": "These take the layer as given, though r²SCAN+rVV10 doesn't show it to stay at 150 or 250 or 350 °C.", "cell": "1.48 nm², with 210 atoms in the slab and its layer, 2×2 k-points and a cutoff of 510 eV", "whole_molecule": {"held_by": "no bond or hydrogen bond, going by distances", "shortest_distances_Å": {"its Cl to an inhibitor's H": 2.99}, "height_of_its_Hf_above_the_undisturbed_layer's_highest_heavy_atom_Å": 3.9, "bader_charge_of_the_bound_molecule_e": -0.1, "binding_energy_eV": {"r²SCAN+rVV10": -0.32, "rev-vdW-DF2": -0.29, "optB88-vdW": -0.44, "spread": "0.15 eV (47%)"}, "vibrations": "estimated", "desorption": {"log10_rate_constant_per_second": {"r²SCAN+rVV10": ["at once", "at once", "at once"], "rev-vdW-DF2": ["at once", "at once", "at once"], "optB88-vdW": ["at once", "at once", "at once"]}}}}, "Si₃N₄": "It wasn't calculated, since this layer isn't shown to stay at any of these temperatures, by any of the methods."}, "precursor_on_a_layer_with_one_molecule_missing": {"W(110)": {"note": "These take the layer as given, though r²SCAN+rVV10 doesn't show it to stay at 150 or 250 or 350 °C.", "cell": "1.48 nm², with 196 atoms in the slab and its layer, 2×2 k-points and a cutoff of 510 eV", "whole_molecule": {"held_by": "no bond or hydrogen bond, going by distances", "shortest_distances_Å": {"its H to an inhibitor's H": 2.19}, "height_of_its_Hf_above_the_undisturbed_layer's_highest_heavy_atom_Å": 2.0, "bader_charge_of_the_bound_molecule_e": -0.06, "binding_energy_eV": {"r²SCAN+rVV10": -0.55, "rev-vdW-DF2": -0.43, "optB88-vdW": -0.66, "spread": "0.23 eV (42%)"}, "vibrations": "estimated", "desorption": {"log10_rate_constant_per_second": {"r²SCAN+rVV10": [12.6, "at once", "at once"], "rev-vdW-DF2": ["at once", "at once", "at once"], "optB88-vdW": [11.3, 12.5, "at once"]}}}, "fastest_reaction_by_r²SCAN+rVV10_at_250_C": {"equation": "HfCpCl₃ → C₅H₄Cl₃Hf* + H*, by C–H scission", "doubts": ["Some of these results are doubtful; see the notes after them."], "sort": "scission of one of its C–H bonds", "lengths_at_its_top_Å": {"C–H, parting": 1.44}, "vibrations": "estimated", "log10_prefactor_per_second_at_250_C": 10.2, "notes_on_the_results": {"doubts": ["The search met a form of the layer that lies 0.20 eV below the one that it was given, and its energies count from that.", "The search moved inhibitors by up to 1.8 Å across the face, and the energies include that. No barrier to those moves was calculated, so the layer may block more than this shows."]}}, "notes_on_the_results": {"doubts": ["The search met a form of the layer that lies 0.20 eV below the one that it was given, and its energies count from that."]}}, "Si₃N₄": "It wasn't calculated, since this layer isn't shown to stay at any of these temperatures, by any of the methods."}, "comparison": {"about": "These are calculated steps on ideal slabs, and no forecast of whether or where a film grows, even where the methods agree. A rule that we built on such steps called 22 of 50 published cases of selective deposition rightly (44%), where always saying “no selectivity” gets 25. What follows comes from the same states as the rates above. The precursor's uptake is how often an empty site gains it for at least a second. Where the bound molecule stays that long, every collision is assumed to count, less any that a calculated saddle before that state turns back. Otherwise it's the collisions times the chance of its likeliest reaction that leaves its central atom there. It has a range where a product can fall back or carry that atom off, or where the whole molecule, if it ignored its neighbours, would fill most sites but leaves within a second, as the further step that uses that state up takes a second or no time. Where r²SCAN+rVV10 has a by-product leave within that second, its calculated exit is the further step, and gives no range. By our own criterion the inhibitor stays where a lone molecule takes the layer's form within 100 s at 100 Pa, and then can't return to the gas within a second. A form that loses an H to a metal, or an acidic one to a bare metallic nitride's N or a metal's adsorbed O (whose hop to the metal is assumed), stays instead unless it's over 0.2 eV uphill in free energy, with that H adsorbed or gone as H₂ at 0.1 Pa, and always where we lack the H's energy. The layer is then taken to be complete, unless heat removes one of its molecules, or takes one over the top of a scission on a metal (other than a β hydrogen's), within a second, which may only thin it, and the precursor then has no rate. Nor has it where a form that wouldn't last crosses such a top, or loses one of two fragments other than H, sooner than it returns to the gas. Otherwise, where no form stays the surface is taken to be clean, though a few molecules may still break there, and where only another form does, whose layer wasn't calculated, the precursor has no rate. A layer is full by our own cut-off on what a further molecule gains, and a missing molecule's site is as it was before the inhibitor came. Further bonds, cross-links and reactions of a molecule's leftover ligands are left out, and only a few sorts of loss were searched. A form that has given off a by-product is assumed not to return, though on a hydroxylated oxide it might, by taking a neighbouring OH's proton.", "the_inhibitor's_fate": {"W(110)": {"r²SCAN+rVV10": ["thins or decomposes", "thins or decomposes", "thins or decomposes"], "rev-vdW-DF2": ["thins or decomposes", "thins or decomposes", "thins or decomposes"], "optB88-vdW": ["thins or decomposes", "thins or decomposes", "thins or decomposes"]}, "Si₃N₄": {"r²SCAN+rVV10": ["reacts too slowly to stay", "reacts too slowly to stay", "reacts too slowly to stay"], "rev-vdW-DF2": ["reacts too slowly to stay", "reacts too slowly to stay", "reacts too slowly to stay"], "optB88-vdW": ["reacts too slowly to stay", "reacts too slowly to stay", "reacts too slowly to stay"], "HSE06-D3(BJ)": ["reacts too slowly to stay", "reacts too slowly to stay", "reacts too slowly to stay"], "ωB97M-V": ["reacts too slowly to stay", "reacts too slowly to stay", "reacts too slowly to stay"]}}, "log10_of_the_precursor's_uptake_on_W(110)_over_that_on_Si₃N₄": {"without the inhibitor": {"r²SCAN+rVV10": [0.8, 1.7, 2.5], "rev-vdW-DF2": [2.1, 3.0, 3.7], "optB88-vdW": [0.4, 1.5, 2.4], "spread": [1.7, 1.5, 1.3]}}, "at_250_C": {"without the inhibitor": "By r²SCAN+rVV10, on W(110) the precursor binds by 3.3 eV and stays, and is assumed to be taken up at every collision, which is an upper limit, as any barrier on its way in is left out. On W(110) its bound state already has a bond far longer than in the gas, and so is partly reacted. On Si₃N₄ the precursor is taken up by reacting (N–H* + HfCpCl₃ → N–Hf(C₅H₅)Cl₂* + HCl), at about 10^2 s⁻¹. Its calculated uptake is at least tenfold faster on W(110) by all 3 methods. It's over 1 s⁻¹ on both by all 3 methods."}}, "run_times": {"about": "Measured hours of all the calculations that this pair draws on, most of which other records share. A card is a GPU.", "programs": ["dft", "dft", "PET-MAD-S 1.6.0", "simple-dftd3 1.7"], "r²SCAN+rVV10": {"core_hours": 1522.79}, "rev-vdW-DF2": {"core_hours": 242.09}, "optB88-vdW": {"core_hours": 236.9}, "HSE06-D3(BJ)": {"core_hours": 7.44, "card_hours": 0.07}, "ωB97M-V": {"core_hours": 44.18, "card_hours": 0.13}, "searches, and other runs": {"core_hours": 715.13, "card_hours": 0.26}}}